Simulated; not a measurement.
{"formula": "Cu2AsTe4", "space_group": "P-42m", "property": "electric field gradients and quadrupole couplings", "method": {"name": "r²SCAN+rVV10", "program": "dft", "known_error": "In our tests on 74 crystals, 83 quadrupole couplings of various elements lay typically 10% from the measured ones, and within 25% four times in five, though small ones can be far off."}, "notes": ["The gradients are for atoms at rest. Vzz is the tensor's principal value of largest size. A coupling is the size of eQVzz/h, for the isotope's tabulated quadrupole moment Q (Stone, IAEA, INDC(NDS)-0833, 2021).", "Spin–orbit coupling is left out, which can move the gradients at and beside Te. In our tests it moved some heavy elements' by next to nothing, and Bi's in Bi₂Se₃ by over half."], "caution": "Some of these results are doubtful; see the notes after them.", "values": {"sites": {"Cu": {"Vzz_1e21_V_per_m2": 1.01, "asymmetry": 0.63, "Vzz_axis": "at right angles to c", "isotope": "63Cu", "quadrupole_coupling_size_MHz": 5.36, "highest_NQR_line_MHz": 2.85}, "As": {"Vzz_1e21_V_per_m2": -2.58, "asymmetry": 0.0, "isotope": "75As", "quadrupole_coupling_size_MHz": 19.4, "highest_NQR_line_MHz": 9.69}, "Te": {"Vzz_1e21_V_per_m2": 58.2, "asymmetry": 0.01}}}, "structure": {"cell": {"a": 5.991, "c": 5.38}, "sites": [["Cu", "2e", 0.5, 0, 0], ["As", "1b", 0.5, 0.5, 0.5], ["Te", "4n", 0.2307, 0.2307, 0.2524]], "relaxed_in": "r²SCAN+rVV10", "starting_structure": "a calculated one from the Alexandria database"}, "ground_state": {"method": "r²SCAN+rVV10", "program": "dft", "energy_above_hull_meV_per_atom": 81, "magnetic_order": "none"}, "notes_on_the_results": {"notes": ["By Löwdin's projections, Cu's d orbitals hold 9.73 electrons, and dxy + dx²−y² − (dxz + dyz)/2 − dz² is +0.04, with z along the axis of Vzz. These counts move charge from anions to cations, so they compare only between sites with like neighbours, and to about 0.03 electron. A positive imbalance makes Vzz more positive, but uneven p orbitals, which aren't counted, often outweigh it.", "At As and Te, a coarser mesh of k-points may change the gradient by up to a quarter, or by 0.04 × 10²¹ V/m² where it is small."]}, "run_times": {"this_property": ["r²SCAN+rVV10 single point with electric field gradients, 2 runs (7 atoms): 13 s (972 k-points) and 28 s (1,960 k-points) on 16 vCPUs.", "r²SCAN+rVV10 single point (7 atoms, 432 k-points): 44 s on 4 vCPUs (Intel Xeon).", "Together these used 14 vCPU-minutes."]}}